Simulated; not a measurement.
{"material": "an amorphous solid of 12.0% As, 33.0% Ge, 55.0% Se by atoms", "nominal_atomic_percent": {"As": 12.0, "Ge": 33.0, "Se": 55.0}, "how_its_cells_were_made": "A learned potential (a NEP) cooled 6 melts of about 100 atoms (starting temperature 1200 K) at 0.7 K/ps, under 0.3 GPa, and another, PET-MAD, annealed them. VASP, in r²SCAN+rVV10 without spin, then relaxed each glass's atoms and volume at 0 K. The melts were cooled under a load, which was chosen to bring six trial glasses near their measured densities. So fast a quench leaves more disorder than a real glass has, and the composition may really crystallise or unmix.", "cell": "Number 3 of 6. One cell's values scatter about the glass's.", "atoms_in_the_cell": {"As": 12, "Ge": 33, "Se": 55}, "structure": {"method": "A learned potential's quench, last relaxed in r²SCAN+rVV10 by our DFT code.", "cubic_cell_side_angstrom": 14.286, "positions_angstrom": {"As": [[9.43, 8.09, 6.09], [11.23, 7.6, 7.73], [4.02, 0.16, 1.41], [7.89, 11.53, 8.37], [5.14, 8.55, 12.28], [10.85, 2.02, 9.02], [5.14, 6.05, 11.48], [6.85, 12.55, 0.27], [12.69, 2.1, 2.72], [5.81, 0.49, 13.99], [9.87, 4.69, 1.08], [3.1, 12.51, 0.14]], "Ge": [[9.74, 11.35, 12.23], [0.81, 13.28, 3.14], [3.03, 1.38, 11.33], [0.23, 3.61, 9.56], [12.09, 13.31, 4.87], [11.05, 4.34, 8.07], [13.28, 9.6, 10.33], [8.25, 0.09, 11.44], [4.18, 11.79, 4.01], [4.74, 3.58, 4.59], [7.76, 7.17, 0.73], [6.3, 9.76, 5.94], [8.63, 1.59, 8.02], [2.14, 7.97, 10.48], [10.01, 10.64, 0.45], [11.7, 0.11, 1.58], [5.31, 7.12, 3.57], [4.26, 8.25, 9.09], [2.17, 9.43, 5.44], [1.6, 4.4, 12.81], [8.29, 3.57, 5.81], [11.17, 9.67, 9.05], [12.41, 10.85, 2.15], [1.5, 3.96, 2.11], [10.22, 11.3, 7.42], [13.07, 9.11, 13.37], [1.96, 6.22, 4.87], [11.82, 7.44, 1.86], [2.54, 11.98, 7.28], [2.71, 1.36, 6.39], [11.72, 0.89, 12.28], [1.05, 14.11, 9.3], [2.73, 5.67, 11.06]], "Se": [[2.78, 8.88, 12.59], [1.34, 5.71, 0.47], [13.11, 11.14, 12.15], [7.35, 3.62, 7.99], [0.32, 4.75, 3.99], [12.15, 5.25, 0.7], [13.46, 7.56, 11.6], [10.17, 2.61, 11.22], [3.34, 14.2, 8.45], [5.54, 9.84, 10.29], [0.41, 1.96, 1.37], [8.61, 5.59, 13.46], [6.96, 4.4, 4.03], [2.73, 7.94, 3.38], [13.35, 5.06, 8.06], [13.79, 3.73, 11.83], [11.18, 13.42, 7.05], [3.64, 5.04, 6.07], [0.9, 7.55, 6.47], [7.38, 12.04, 12.12], [5.62, 13.42, 2.86], [10.17, 0.92, 14.28], [9.48, 9.46, 10.69], [2.36, 11.42, 2.27], [5.05, 1.56, 5.7], [13.66, 11.54, 4.43], [14.22, 9.19, 1.11], [9.97, 6.17, 9.18], [10.48, 13.26, 10.88], [2.49, 4.22, 9.21], [10.45, 4.63, 5.73], [2.49, 13.36, 5.14], [1.06, 9.67, 9.19], [2.97, 2.62, 13.49], [7.36, 14.13, 9.05], [3.88, 3.73, 2.35], [10.86, 8.43, 13.97], [4.98, 11.05, 0.17], [5.5, 6.77, 1.1], [7.75, 8.87, 7.68], [14.13, 1.63, 8.35], [9.24, 6.6, 2.56], [13.28, 12.79, 0.78], [8.8, 1.25, 5.67], [10.19, 10.21, 5.3], [1.1, 14.0, 11.59], [10.38, 13.26, 3.22], [4.62, 13.91, 12.13], [6.67, 9.27, 3.69], [5.62, 6.29, 9.17], [0.15, 12.41, 7.94], [6.57, 12.07, 6.39], [7.79, 9.52, 0.44], [13.31, 1.06, 4.82], [4.31, 8.6, 6.64]]}}, "density": {"method": "The volume that VASP's r²SCAN+rVV10 gave after the learned potential's quench.", "known_error": "It was about 4% under the measured density in 32 chalcogenide glasses and films.", "g_per_cm3": 4.35}, "thermal_conductivity": {"method": "Calculated by the harmonic theory of Allen and Feldman, in r²SCAN+rVV10 without spin, by our plane-wave PAW DFT code. That relaxed the cell's atoms again at its volume, to 0.003 eV/Å, and found its force constants by perturbation theory, at 300 eV and Γ. They were interpolated to 4×4×4 wavevectors, with the long-ranged forces of the Born charges. A mode's diffusivity sums its couplings to the others by the heat flux, and we gave that sum's delta function a Gaussian's standard deviation of 0.43 meV, which is four spacings of the lower half of the modes. The modes have Bose–Einstein statistics, and the structure is frozen at every temperature. Anharmonicity, the long free paths of sound waves, any electrons' heat and a film's interfaces are left out.", "known_error": "It usually reads low, and it failed its check on changes. For about 35 chalcogenide glasses and films at room temperature, it gave a median of about 0.75 of the measured value, and 0.6 to 1.15 for eight in ten. Most bulk selenides read about 0.7, as did Ge₂Sb₂Te₅, the best-measured film, while one laboratory's films and two Te-rich glasses mostly read high. It followed the changes among bulk Ge–Ga–Se glasses, but among like tellurides it did worse than assuming none. Other temperatures are unchecked, and many such glasses soften or crystallise below 600 K.", "at_300_k_w_per_m_k": 0.145, "along_x_y_and_z_at_300_k_w_per_m_k": [0.145, 0.142, 0.148], "by_temperature_w_per_m_k": {"100 K": 0.129, "150 K": 0.138, "200 K": 0.142, "250 K": 0.144, "300 K": 0.145, "400 K": 0.146, "500 K": 0.147, "600 K": 0.147}}, "dielectric_response": {"method": "Perturbation theory in r²SCAN+rVV10 by our DFT code, on one shifted k-point, with the ions' part from the harmonic modes at Γ. One soft mode can dominate that part in a cell.", "known_error": "These weren't checked against measurements, and defect levels in a quenched cell's gap can inflate them. In 99 chalcogenide cells the electronic constant was a median 6% above that of a method in VASP, and the static one 9%.", "electronic_dielectric_constant": 7.99, "static_dielectric_constant": 14.5, "mean_born_charges_e": {"As": 0.88, "Ge": 2.16, "Se": -1.49}}, "run_times": ["r²SCAN+rVV10 relaxation, perturbation theory with a field and Allen–Feldman sums in our DFT code (100 atoms): 1,031 s on 16 vCPUs (AMD EPYC)."]}